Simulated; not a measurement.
{"material": "R-3m PtCoO₂(01-12) on P4/mmm MnGa(101)", "family": "joints between two conductors", "design": {"substrate": "MnGa", "film": "PtCoO2", "fit": 1}, "method": "One abrupt interface between two stoichiometric slabs in vacuum, at 0 K, with the film strained to the substrate. Indices are on the axes of each space group's standard setting. Each crystal was relaxed beforehand in r²SCAN+rVV10 in VASP. The learned potential PET-MAD ranked its faces and endings, and with D3 chose the arrangement, and but for magnetic metals and some other magnets set the film's thinning and inner displacements and each slab's far face, which DFT holds as they are. r²SCAN+rVV10 in our DFT code (PAW, 480 eV, dipole correction) relaxed up to 6 Å on each side of the interface, and the same atoms of each slab alone, for up to three pairs of endings. The values are those of the pair with the highest work of separation less the cost of its two cuts, which is the potential's less what the bare slabs gain in DFT.", "check_against_measurements": {"summary": "The works were compared with published values for 30 pairs. The 6 pairs of solid elements, whose values rest on estimated surface energies, were 0.27 J/m² off (root mean square), but the 24 of a metal on a carbide, nitride or boride, mostly measured as liquid drops and then raised by 28% (the median by which the solid metals' calculated surface energies exceed their liquids' measured surface tensions), were 1.3 J/m² too high on average, and their differences hardly beat predicting none (1.15 against 1.26 J/m²). The work functions of 41 faces, nearly all of elements, were 0.31 eV off, and 0.11 eV too low on average. Works between other compounds, and the distance, are unchecked. About a fifth of the library was added after this comparison: most of its magnets, ordered alloys and semimetals, every crystal of over 24 atoms, and those with Pr, Nd or a noble gas.", "properties": {"work of separation": {"bar": "missed, with an error in a change of 1.18 J/m², against a bar of 0.45 and 1.44 for predicting no change", "least_change_taken_as_resolved": "1.45 J/m²"}, "contact potential": {"bar": "missed, with an error in a change of 0.41 eV, against a bar of 0.30 and 0.82 for predicting no change", "least_change_taken_as_resolved": "0.45 eV"}}}, "warnings": ["r²SCAN often makes a magnetic metal's moments too large, as it may MnGa's.", "Nothing tests how far the two crystals would react in time, or whether this interface could be grown. Other faces, endings or oxygen contents can give very different values."], "caution": "Some of these results are doubtful; see the notes after them.", "substrate": {"formula": "MnGa", "space_group": "P4/mmm", "lattice_lengths_A": [2.766, 2.766, 3.642], "face": "(101)", "cells_in_the_ending": 1, "outer_planes_before_relaxing": "Mn₂Ga₂, Mn₂Ga₂ at 2.2 Å", "on_the_relaxed_bare_face": "each element's outermost atom lies at a depth of 0.0 Å for Ga and 0.1 Å for Mn", "bare_work_function_eV": 4.62}, "film": {"formula": "PtCoO2", "space_group": "R-3m", "lattice_lengths_A": [2.815, 2.815, 17.819], "face": "(01-12)", "cells_in_the_ending": 1, "outer_planes_before_relaxing": "O, PtCo at 0.5 Å, O at 1.1 Å, O at 2.4 Å", "on_the_relaxed_bare_face": "each element's outermost atom lies at a depth of 0.0 Å for O, 0.5 Å for Co and 0.6 Å for Pt", "note": "The lattice lengths are the unstrained crystal's, and the bare levels the strained film's.", "bare_work_function_eV": 5.13}, "fit": "3 cells of PtCoO₂(01-12) on 2 of MnGa(101), with [2-1-10] along [010], in 50.6 Å² and 108 atoms; the film is strained by −1.0% and −1.8% in the plane and +1.2% along its normal", "values": {"work_of_separation_J_per_m2": 2.31, "shortest_distance_across_A": 1.93, "contact_potential_eV": 0.52}, "standard_errors": {}, "definitions": {"work_of_separation_J_per_m2": "The energy to part the interface into two relaxed slabs, with the film still strained.", "shortest_distance_across_A": "The shortest distance between an atom of the substrate and one of the film.", "contact_potential_eV": "The film's work function less the substrate's, on the bare faces that join."}, "search": ["the learned potential PET-MAD, with D3's dispersion, relaxed 32 placings, and has a work of separation of 3.35 J/m² for this one", "MnGa ends, before relaxing and in one cell of its face, in Mn₂Ga₂, Mn₂Ga₂ at 2.2 Å", "PtCoO₂ ends, before relaxing and in one cell of its face, in O, PtCo at 0.5 Å, O at 1.1 Å, O at 2.4 Å", "MnGa's (101) is (111) on the fcc-like axes that are often used for it", "the potential has no spin, and was given V in place of Mn", "in the search, magnetic MnGa kept its bulk's structure throughout"], "other_endings": [], "bonding": "shortest distance across 1.93 Å (O–Mn, the film's atom first); contacts within 1.17 times their covalent radii and 0.7 Å of both atoms' shortest: O–Mn 4.0 per nm² at 1.93–1.95 Å, Co–Ga 5.9 per nm² at 2.46–2.87 Å, Pt–Mn 4.0 per nm² at 2.56–2.89 Å, Pt–Ga 7.9 per nm² at 2.77–2.79 Å, Co–Mn 4.0 per nm² at 2.85–2.87 Å", "magnetism": ["bulk MnGa is antiferromagnetic, with 3.4 µB on Mn, which came lowest from 6 collinear starts in VASP's r²SCAN before it was relaxed, by 32 meV for each magnetic atom; longer and non-collinear orders weren't tried, and the real crystal's may differ", "in our DFT code's spheres, which differ from VASP's, its magnetic atoms nearest the interface have 3.0 to 3.6 µB on Mn, against 3.9 µB on Mn at the bare face; inside the slab they have 3.4 µB on Mn", "MnGa's cells are counted as magnetic ones, and its slab's moments needn't cancel", "with spins started as in the bulk, the joined cell has −0.2 µB, and its parts 0.0"], "moments_of_the_structures_atoms_bohr_magnetons": [3.87, 0.02, -3.87, -0.02, 3.43, -0.0, -3.44, 0.0, 3.41, 0.0, -3.42, 0.0, 3.37, 0.0, -3.4, -0.0, 3.32, -0.0, -3.31, 0.0, 3.63, -0.01, -3.55, 0.02, 3.87, 0.02, -3.87, -0.02, 3.43, -0.0, -3.44, 0.0, 3.44, -0.0, -3.41, 0.0, 3.4, 0.0, -3.4, -0.0, 3.3, -0.01, -3.44, 0.01, 3.14, -0.01, -3.02, 0.02, 0.0, 0.0, -0.0, -0.0, 0.0, -0.0, 0.0, -0.0, 0.0, -0.0, -0.0, 0.0, 0.0, 0.0, 0.0, 0.04, 0.02, 0.3, 0.02, -0.03, -0.0, -0.0, -0.0, -0.0, -0.0, -0.0, -0.0, 0.0, 0.0, 0.0, 0.0, 0.0, -0.0, 0.0, 0.0, -0.03, 0.02, -0.33, -0.04, 0.02, 0.0, -0.0, 0.0, 0.0, -0.0, -0.0, 0.01, 0.0, -0.0, 0.0, 0.01, 0.0, -0.0, -0.0, 0.01, -0.03, -0.02, -0.27, 0.03, 0.04], "structure": {"cell_A": [[2.766, 0.0, 0.0], [0.0, 18.292, 0.0], [0.0, 0.0, 38.4]], "symbols": "Mn Ga Mn Ga Mn Ga Mn Ga Mn Ga Mn Ga Mn Ga Mn Ga Mn Ga Mn Ga Mn Ga Mn Ga Mn Ga Mn Ga Mn Ga Mn Ga Mn Ga Mn Ga Mn Ga Mn Ga Mn Ga Mn Ga Mn Ga Mn Ga O Co Pt O O Co Pt O O Co Pt O O Co Pt O O Co Pt O O Co Pt O O Co Pt O O Co Pt O O Co Pt O O Co Pt O O Co Pt O O Co Pt O O Co Pt O O Co Pt O O Co Pt O", "substrate_atoms": 48, "positions_from_the_learned_potential_A": [[0.0, 0.78, 7.53], [1.38, 7.64, 7.53], [0.0, 5.35, 7.53], [1.38, 3.07, 7.53], [0.0, 2.45, 9.73], [1.38, 0.17, 9.73], [0.0, 7.03, 9.73], [1.38, 4.74, 9.73], [0.0, 4.13, 11.93], [1.38, 1.84, 11.93], [0.0, 8.7, 11.93], [1.38, 6.41, 11.93], [0.0, 5.8, 14.14], [1.38, 3.51, 14.14], [0.0, 1.23, 14.14], [1.38, 8.09, 14.14], [0.0, 7.47, 16.34], [1.38, 5.19, 16.34], [0.0, 2.9, 16.34], [1.38, 0.61, 16.34], [0.0, 0.0, 18.54], [1.38, 6.86, 18.54], [0.0, 4.57, 18.54], [1.38, 2.29, 18.54], [0.0, 9.93, 7.53], [1.38, 16.79, 7.53], [0.0, 14.5, 7.53], [1.38, 12.21, 7.53], [0.0, 11.6, 9.73], [1.38, 9.31, 9.73], [0.0, 16.17, 9.73], [1.38, 13.89, 9.73], [0.0, 13.27, 11.93], [1.38, 10.99, 11.93], [0.0, 17.85, 11.93], [1.38, 15.56, 11.93], [0.0, 14.95, 14.14], [1.38, 12.66, 14.14], [0.0, 10.37, 14.14], [1.38, 17.23, 14.14], [0.0, 16.62, 16.34], [1.38, 14.33, 16.34], [0.0, 12.05, 16.34], [1.38, 9.76, 16.34], [0.0, 9.15, 18.54], [1.38, 16.01, 18.54], [0.0, 13.72, 18.54], [1.38, 11.43, 18.54], [0.01, 15.93, 30.87], [1.39, 17.0, 30.33], [0.01, 14.07, 30.28], [0.01, 18.22, 29.83], [1.39, 16.57, 28.52], [0.01, 17.71, 27.99], [1.39, 14.66, 27.94], [1.39, 0.55, 27.42], [0.01, 17.19, 26.16], [1.39, 0.03, 25.61], [0.01, 15.28, 25.61], [0.01, 1.17, 25.05], [1.39, 17.8, 23.79], [0.01, 0.65, 23.22], [1.39, 15.89, 23.24], [1.39, 13.99, 22.68], [0.01, 0.11, 21.35], [1.39, 13.41, 20.8], [0.01, 16.49, 20.81], [0.0, 14.51, 20.29], [0.01, 3.73, 30.87], [1.39, 4.8, 30.33], [0.01, 1.87, 30.28], [0.01, 6.02, 29.83], [1.39, 4.38, 28.52], [0.01, 5.52, 27.99], [1.39, 2.47, 27.94], [1.39, 6.65, 27.42], [0.01, 4.99, 26.16], [1.39, 6.13, 25.61], [0.01, 3.08, 25.61], [0.01, 7.27, 25.07], [1.39, 5.61, 23.8], [0.01, 6.77, 23.25], [1.39, 3.69, 23.29], [1.39, 1.79, 22.69], [0.01, 6.28, 21.42], [1.39, 1.25, 20.78], [0.01, 4.36, 20.94], [0.01, 2.45, 20.39], [0.01, 9.83, 30.87], [1.39, 10.9, 30.33], [0.01, 7.97, 30.28], [0.01, 12.12, 29.83], [1.39, 10.48, 28.52], [0.01, 11.61, 27.99], [1.39, 8.56, 27.94], [1.39, 12.75, 27.42], [0.01, 11.09, 26.16], [1.39, 12.23, 25.61], [0.01, 9.18, 25.61], [0.01, 13.37, 25.06], [1.39, 11.73, 23.8], [0.01, 12.86, 23.24], [1.39, 9.81, 23.28], [1.39, 7.91, 22.74], [0.01, 12.33, 21.43], [1.39, 7.41, 20.86], [0.01, 10.45, 20.88], [0.01, 8.54, 20.34]], "relaxed_positions_A": [[0.0, 0.78, 7.53], [1.38, 7.64, 7.53], [0.0, 5.35, 7.53], [1.38, 3.07, 7.53], [0.0, 2.45, 9.73], [1.38, 0.17, 9.73], [0.0, 7.03, 9.73], [1.38, 4.74, 9.73], [0.0, 4.13, 11.93], [1.38, 1.84, 11.93], [0.0, 8.7, 11.93], [1.38, 6.41, 11.93], [-0.0, 5.8, 14.1], [1.38, 3.51, 14.12], [-0.0, 1.23, 14.13], [1.38, 8.1, 14.12], [0.0, 7.48, 16.28], [1.38, 5.19, 16.28], [-0.0, 2.88, 16.32], [1.38, 0.58, 16.32], [-0.0, 0.01, 18.62], [1.38, 6.81, 18.42], [-0.0, 4.61, 18.46], [1.38, 2.28, 18.46], [0.0, 9.93, 7.53], [1.38, 16.79, 7.53], [0.0, 14.5, 7.53], [1.38, 12.21, 7.53], [0.0, 11.6, 9.73], [1.38, 9.31, 9.73], [0.0, 16.17, 9.73], [1.38, 13.89, 9.73], [0.0, 13.27, 11.93], [1.38, 10.99, 11.93], [0.0, 17.85, 11.93], [1.38, 15.56, 11.93], [0.0, 14.95, 14.13], [1.38, 12.65, 14.17], [0.0, 10.39, 14.15], [1.38, 17.23, 14.12], [-0.0, 16.62, 16.31], [1.38, 14.34, 16.33], [0.0, 12.03, 16.44], [1.38, 9.78, 16.34], [0.0, 9.16, 18.48], [1.38, 16.11, 18.49], [0.0, 13.77, 18.55], [1.39, 11.47, 18.77], [0.01, 15.94, 30.91], [1.39, 17.01, 30.36], [0.01, 14.08, 30.32], [0.01, 18.23, 29.86], [1.39, 16.58, 28.56], [0.01, 17.72, 28.03], [1.39, 14.67, 27.98], [1.39, 0.56, 27.46], [0.01, 17.2, 26.2], [1.39, 0.04, 25.65], [0.01, 15.29, 25.65], [0.01, 1.18, 25.09], [1.39, 17.82, 23.82], [0.01, 0.66, 23.25], [1.39, 15.9, 23.28], [1.39, 14.0, 22.73], [0.01, 0.13, 21.4], [1.39, 13.43, 20.86], [0.01, 16.49, 20.87], [0.0, 14.53, 20.32], [0.01, 3.74, 30.91], [1.39, 4.81, 30.36], [0.01, 1.88, 30.32], [0.01, 6.03, 29.86], [1.39, 4.39, 28.56], [0.01, 5.53, 28.03], [1.39, 2.48, 27.98], [1.39, 6.66, 27.46], [0.01, 5.0, 26.2], [1.39, 6.14, 25.65], [0.01, 3.09, 25.65], [0.01, 7.28, 25.1], [1.39, 5.62, 23.83], [0.01, 6.78, 23.27], [1.39, 3.69, 23.33], [1.39, 1.8, 22.73], [0.01, 6.26, 21.45], [1.4, 1.25, 20.79], [0.01, 4.33, 21.0], [0.01, 2.44, 20.35], [0.01, 9.84, 30.91], [1.39, 10.91, 30.36], [0.01, 7.98, 30.32], [0.01, 12.13, 29.86], [1.39, 10.49, 28.56], [0.01, 11.62, 28.03], [1.39, 8.57, 27.98], [1.39, 12.76, 27.46], [0.01, 11.1, 26.2], [1.39, 12.24, 25.65], [0.01, 9.19, 25.65], [0.01, 13.38, 25.1], [1.39, 11.73, 23.84], [0.01, 12.87, 23.28], [1.39, 9.8, 23.31], [1.39, 7.92, 22.74], [0.01, 12.33, 21.49], [1.39, 7.36, 20.81], [0.01, 10.42, 20.95], [0.01, 8.52, 20.32]], "largest_force_eV_per_A": 0.067}, "notes_on_the_results": {"warnings": ["Real MnGa of this structure is a ferromagnet (arXiv:1309.0298), unlike this order."]}, "run_times": ["structure search with the learned potential PET-MAD and D3 (108 atoms): 148 s on 16 vCPUs (Intel Xeon).", "r²SCAN+rVV10 relaxation of a slab in our DFT code, 3 runs (48 to 108 atoms): 101 to 1,737 s each on 16 vCPUs (AMD EPYC, Intel Xeon).", "r²SCAN+rVV10 single point of a slab in our DFT code (108 atoms): 2,373 s on 60 vCPUs (Intel Xeon).", "r²SCAN+rVV10 single point of a slab in our DFT code, 2 runs (48 to 60 atoms): 39 to 63 s each on 16 vCPUs (AMD EPYC)."]}